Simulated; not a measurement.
{"formula": "Cu3Sn", "space_group": "Cmcm", "property": "lattice thermal conductivity", "of": {"temperature_K": 300}, "method": {"name": "the phonons' Boltzmann equation with three-phonon, four-phonon and isotope scattering but none by electrons, and wave-like tunnelling between branches, on forces from r²SCAN", "program": "The DFT code, phono3py 4.13 and FourPhonon 1.3, with our own scripts for the force constants", "known_error": "In our test on six metals, against the lattice's part in published calculations that have the electrons' scattering, three came within 15% and three were about 2 to 4 times too high, and four carbides and nitrides that we checked for their high values were 4 to 9 times too high."}, "notes": ["The conductivity is a mean over directions, for the perfect lattice as it is at 0 K, whether or not that survives to this temperature.", "The force constants were fitted to the forces in 46 randomly displaced supercells, without the long-range forces of Born charges, which need a gap.", "In r²SCAN the crystal has no gap, or one of under 0.1 eV. Heat that electrons carry, which is most of a good metal's, is left out, and so is their scattering of phonons. In our test, InAs, InSb and black phosphorus, whose calculated gaps are under 0.1 eV, came within 13% of their measured conductivities. Cu, TiC and θ-TaN came within 15% of the lattice's part in published calculations that have that scattering, but W was 4 times as high. Al was about 2 to 3.5 times as high as published even without it. TiN, HfN, TaC and NbC, which were checked for their high values, were 4 to 9 times as high as published lattice parts.", "The strongest bonds set the cubic forces' share, which says little of a loosely held atom.", "The carriers' medians are weighted by the heat that each mode carries, and that of the free path needn't be the product of the other two. These medians follow whichever modes still carry the heat, so more scattering can raise them.", "Branches are counted from the lowest at each wavevector.", "The phonons' mesh has 150 wavevectors, and a listed mode's share of the heat is that of all its equivalent wavevectors together. The modes nearest Γ also stand for the longer waves that the mesh misses, so their shares, and those of the lowest frequencies, depend on the mesh.", "Tunnelling between branches is in the conductivity, and is left out of the shares of the heat and of the medians.", "This cell is nearly made up of copies of a smaller one, whose branches it folds together, so tunnelling's share isn't settled. In our test, on structures that a learned potential relaxed and with its forces, practically pure MgO, Si and AlN in cells of 16 to 64 atoms got 11 to 25% less conductivity than in their own cells, and up to 22% of it counted as tunnelling, against under 1%.", "An element's sites are numbered in the order in which the structure lists them.", "The heat capacity and the diffusivity too are the vibrations' alone.", "The supercells' electrons are smeared by 0.2 eV, which weakens any anomaly that comes from the Fermi surface.", "Wavevectors q are in the reciprocal axes of the conventional cell. After ≡ comes the shortest equivalent one.", "The values leave out spin–orbit coupling.", "The remaining notes are on the crystal's structure and ground state.", "r²SCAN puts grey tin, the reference for Sn, about 0.1 eV per atom too far below white tin, the metal (against the real difference in Mehl et al., arXiv:2010.07168). So a metal's formation energy can be about 0.1 eV too high for each Sn atom, as our fit to measured intermetallics also finds, with a wide scatter. That changes its energy above the hull only where elemental Sn is a competing phase."], "caution": "Some of these results are doubtful; see the notes after them.", "values": {"conductivity_W_per_m_K": 1.6, "conductivity_by_axis_W_per_m_K": null, "isotopically_pure_conductivity_W_per_m_K": 1.6, "conductivity_in_100_nm_grains_W_per_m_K": 1.5, "frequency_below_which_heat_is_carried_in_100_nm_grains_cm-1": {"50%": 54, "90%": 152}, "percent_of_heat_by_the_lowest_three_branches_in_100_nm_grains": 34, "lattice_thermal_diffusivity_mm2_per_s": 0.55, "isochoric_heat_capacity_MJ_per_m3_K": 2.84, "heat_carriers": {"median_free_path_nm": 6.4, "median_speed_km_per_s": 1.8, "median_lifetime_ps": 2.6, "percent_of_heat_capacity_that_carries_half_the_heat": 0.95}, "frequency_below_which_heat_is_carried_cm-1": {"50%": 53, "90%": 150}, "percent_of_heat_by_frequency_cm-1": {"0 to 20": 10, "20 to 40": 26, "40 to 60": 21, "60 to 80": 13, "80 to 100": 7, "100 to 120": 4, "120 to 140": 5, "140 to 160": 9, "160 to 180": 3, "over 180": 3}, "percent_of_heat_by_branch": {"1": 9, "2": 14, "3": 13, "4": 6, "5": 4, "6": 2, "7 to 96": 53}, "modes_that_carry_the_most_heat": [{"branch": 3, "at": "q = (0, 1/3, 0)", "equivalent_wavevectors": 2, "frequency_cm-1": 12, "speed_km_per_s": 4.0, "lifetime_ps": 85, "percent_of_heat": 3.9}, {"branch": 7, "at": "q = (1/5, 1/3, 0)", "equivalent_wavevectors": 4, "frequency_cm-1": 52, "speed_km_per_s": 3.5, "lifetime_ps": 5.0, "percent_of_heat": 2.9}, {"branch": 10, "at": "q = (0, 1/3, 1/5)", "equivalent_wavevectors": 4, "frequency_cm-1": 71, "speed_km_per_s": 4.0, "lifetime_ps": 2.3, "percent_of_heat": 2.5}, {"branch": 7, "at": "q = (1/5, 2/3, 0)", "equivalent_wavevectors": 4, "frequency_cm-1": 55, "speed_km_per_s": 3.5, "lifetime_ps": 4.9, "percent_of_heat": 2.5}, {"branch": 2, "at": "q = (1/5, 1/3, 0)", "equivalent_wavevectors": 4, "frequency_cm-1": 31, "speed_km_per_s": 2.3, "lifetime_ps": 8.9, "percent_of_heat": 2.3}, {"branch": 2, "at": "q = (0, 1/3, 0)", "equivalent_wavevectors": 2, "frequency_cm-1": 7, "speed_km_per_s": 2.4, "lifetime_ps": 140, "percent_of_heat": 2.3}, {"branch": 7, "at": "q = (1/5, 0, 0)", "equivalent_wavevectors": 2, "frequency_cm-1": 51, "speed_km_per_s": 3.6, "lifetime_ps": 5.5, "percent_of_heat": 2.0}, {"branch": 3, "at": "q = (0, 1/3, 1/5)", "equivalent_wavevectors": 4, "frequency_cm-1": 38, "speed_km_per_s": 2.3, "lifetime_ps": 5.3, "percent_of_heat": 1.9}], "heat_capacity_weighted_anharmonic_linewidth_percent_of_frequency": 5.1, "cubic_forces_at_classical_thermal_displacements_percent_of_harmonic": 24, "four_phonon_percent_of_heat_carrying_phonons_scattering": 14, "tunnelling_percent_of_conductivity": null}, "measured": ["Measured on Cu3Sn (ε, orthorhombic, Cmcm): thermal conductivity 0.704 W/(cm K).", "Measured on Cu3Sn (ε): thermal conductivity 70.4 W/(m K) (298 K).", "Measured on Cu3Sn (ε, orthorhombic, Cmcm): thermal conductivity 0.704 W/(cm K), or 70.4 W/(m K)."], "structure": {"cell": {"a": 5.465, "b": 38.391, "c": 4.28}, "sites": [["Cu", "4c", 0, 0.0376, 0.25], ["Cu", "4c", 0, 0.1617, 0.25], ["Cu", "4c", 0, 0.2872, 0.25], ["Cu", "4c", 0, 0.4131, 0.25], ["Cu", "8g", 0.2373, 0.9805, 0.25], ["Cu", "8g", 0.2441, 0.6055, 0.25], ["Cu", "8g", 0.2463, 0.7307, 0.25], ["Cu", "8g", 0.2484, 0.8557, 0.25], ["Sn", "4c", 0, 0.5426, 0.25], ["Sn", "4c", 0, 0.6681, 0.25], ["Sn", "4c", 0, 0.793, 0.25], ["Sn", "4c", 0, 0.9171, 0.25]], "relaxed_in": "r²SCAN", "starting_structure": "a measured one from the Crystallography Open Database"}, "ground_state": {"method": "r²SCAN", "program": "dft", "energy_above_hull_meV_per_atom": 30, "magnetic_order": "none"}, "notes_on_the_results": {"notes": ["The values by direction aren't settled, since the mesh of phonons is too coarse for them.", "The conductivity would be 11% higher without four-phonon scattering, and unchanged in the relaxation-time approximation.", "Our own correction for the longest sound waves, which phono3py's mesh samples poorly, has taken 10% off the conductivity.", "The grains' walls are taken to scatter every phonon. The conductivity in grains includes 0.54 W/(m K) of tunnelling, which was calculated again with the walls' scattering added to the modes' widths.", "Tunnelling isn't calculated again for the mean values without four-phonon scattering and with one isotope of each element, but is held at 0.54 W/(m K).", "By the fitted force constants, the lowest optical mode at Γ is 33 cm⁻¹, moving the atoms mostly along a, with 63% of its kinetic energy on Cu (21% on Cu7 and 20% on Cu5) and 37% on Sn (18% on Sn3 and 17% on Sn1); and the lowest mode of the waves that double the cell, at the zone-boundary point q = (1, 0, 0) ≡ (0, 1, 0), is 17 cm⁻¹, moving the atoms mostly along a, with 62% of its kinetic energy on Cu (21% on Cu7 and 12% on Cu8) and 38% on Sn (19% on Sn3 and 12% on Sn2). Under 40 cm⁻¹ the fit can be off by tens of cm⁻¹, and can hide a weak instability. A mode can be low because its atoms are heavy, so these shares needn't show which atom is held most loosely.", "At 300 K its phonons are strongly damped. Heat then also shifts their frequencies, which is left out, and can change the value by a third or more.", "A separate calculation of its harmonic spectrum, by frozen waves, found no imaginary mode at its own wavevectors."]}, "run_times": {"this_property": ["Drawing of randomly displaced supercells: 3 s on 4 vCPUs (AMD EPYC).", "r²SCAN single point, 50 runs: from 1.9 min (128 atoms, 16 k-points) to 6.4 min (160 atoms, 18 k-points) on 16 vCPUs (AMD EPYC), summing to 2.9 h.", "phono3py and FourPhonon, phonon Boltzmann transport with three-phonon scattering and randomly sampled four-phonon processes, after a fit of force constants to given forces (32 atoms, 150 three-phonon q-points): 9.7 min on 16 vCPUs (Intel Xeon).", "Together these used 48 vCPU-hours."]}}